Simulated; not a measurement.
{"formula": "In3AsSe3", "space_group": "Cm", "property": "point defect", "of": {"defect": "Sb on Se's site", "site": ["Se", "2a", 0.6791, 0, 0.5337]}, "method": {"name": "r²SCAN+rVV10 supercell at one k-point, searched from several starting structures in PBEsol, corrected for its size, and set against HSE06's band edges", "program": "VASP 6.6.1, with our DFT code for the band edges and the permittivity, and pydefect 0.10.1 for the correction", "known_error": "Twenty-four acceptors' levels were 0.26 eV from measured ones on average, and mostly too deep, and localised holes were up to 0.8 eV too deep; formation energies were 0.5 eV off for Schottky and Frenkel pairs, nearly all in halides, and a like calculation of neutral oxygen vacancies was 0.8 eV off."}, "caution": "Some of these results are doubtful; see the notes after them.", "structure": {"cell": {"a": 13.842, "b": 4.151, "c": 7.222, "beta": 100.05}, "sites": [["In", "2a", 0, 0, 0], ["In", "2a", 0.2285, 0, 0.7639], ["In", "2a", 0.488, 0, 0.4961], ["As", "2a", 0.4215, 0, 0.8107], ["Se", "2a", 0.1847, 0, 0.0887], ["Se", "2a", 0.6791, 0, 0.5337], ["Se", "2a", 0.9121, 0, 0.2988]], "relaxed_in": "r²SCAN+rVV10", "starting_structure": "a calculated one from the Materials Project"}, "values": {"host_band_gap_eV": 0.91, "stable_charges": [0, -1], "further_charges_may_be_stable": true, "transition_levels": [{"charges": "0/-1", "above_valence_band_eV": 0.48, "below_conduction_band_eV": 0.42, "kind": "hole localised at the defect"}], "formation_energy_with_fermi_level_at_valence_band_top_eV": {"+1": 1.57, "0": 0.89, "-1": 1.37}, "formation_energy_with_fermi_level_in_mid_gap_eV": 0.89, "growth_for_these_energies": {"favours_the_defect": "most", "chemical_potentials_from_elements_at_0_K_eV": {"Sb": 0.0, "Se": -0.75}, "in_equilibrium_with": ["the phases into which the crystal would decompose, in its place", "elemental Sb", "solid In₂Se₃ (structure by analogy)", "solid InSe from the Materials Project"]}, "unpaired_electrons": {"0": 1, "-1": 0}, "capture_of_a_carrier": {"charge_before": 0, "captures": "electron", "zero_phonon_line_eV": 0.42, "relaxation_energy_eV": 0.5, "mean_phonon_energy_meV": 16, "huang_rhys_factor": 30.9, "classical_barrier_to_nonradiative_capture_eV": 0.0, "emission_peak_if_radiative_eV": null, "emission_width_at_300_K_eV": null}}, "ground_state": {"method": "r²SCAN+rVV10", "program": "our DFT code", "energy_above_hull_meV_per_atom": 18, "magnetic_order": "none"}, "notes_on_the_results": {"notes": ["Charges from +1 to −3 were calculated, in a supercell of 56 atoms whose images lie 11.0 Å apart. There, at one mean-value k-point, away from Γ, VASP relaxed 18 defect structures with PBEsol, and then, with r²SCAN+rVV10, the best at each charge that the defect held. A relaxation stops, often at its first step in the second functional, once it is predicted to gain under 4 meV more in the first or 8 meV in the second, and that gain is counted. One that runs out of steps may have up to 50 meV left. The size correction (after Kumagai and Oba) uses a static permittivity of 10.1 to 16.7 by axis, from our DFT code's perturbation theory with r²SCAN. That functional gives this crystal a direct gap of only 0.50 eV, so the permittivity is a rough one, from a coarse k-mesh that avoids the points of high symmetry. Of three sites it is on the one that is lowest at a charge of −1, by 0.25 and 0.80 eV in PBEsol. Its other charges were started only there, and on another site its levels may differ.", "Aligned by the mean electrostatic potential, HSE06's valence-band top lies 0.29 eV below r²SCAN+rVV10's, and its conduction-band bottom 0.19 eV above r²SCAN+rVV10's, whose gap is 0.43 eV with the supercell's settings. Unless it is said below, a deep level stays put while those edges move, so its depth changes by that edge's shift.", "At the level (0/−1) the hole is localised on a pair of Se that were 4.06 Å apart. Its energy is taken from the orbital that it empties, in the distorted cell with that orbital filled, since r²SCAN would spread it out, and moves with the valence-band top from r²SCAN to HSE06. It isn't known whether the defect can turn positive, since no starting structure put a second hole into the first one's distortion.", "At a charge of −1, it has 3 In at 2.76 to 2.81 Å, where Se had 3 In at 2.61 to 2.67 Å, and lies 0.5 Å off the site. At a charge of 0 the defect has the localised hole. It is shared by two Se, which close from 4.06 to 3.30 Å and hold 41% and 35% of its orbital.", "These energies put the crystal 18 meV per atom above its competing phases of other formulas, which is within the functional's error, so it is taken as level with them, which narrows the chemical potentials' range or fixes them.", "At a charge of 0 the defect can capture an electron from the conduction-band bottom, which frees 0.42 eV. The atoms then move, by 7.3 amu^½ Å in mass-weighted distance, and give 0.50 eV to phonons, which is more than that, so it gives off no light. Of that relaxation, 0.09 eV is the correction for the cell's size, mostly for the ions' polarisation beyond it. The motion and its forces are only those within the cell. By the forces that set off that motion, the phonons' mean energy is 16 meV, and so the Huang–Rhys factor is 31. The two states' parabolas cross 0.00 eV up, which is the classical barrier to capture without light. Any error in HSE06's gap passes into these energies. Stiff modes rule the phonons' mean energy, so the Huang–Rhys factor is a lower bound. In our tests in GaN, this method's emission peaks were 0.15 to 0.9 eV too low.", "By this method a hole also traps itself in the perfect crystal, by 0.15 eV, so no more than the rest of its depth binds it to the defect.", "At a charge of +1, where it isn't stable, the last carriers may be the band's own, which only so small a cell holds near the defect. Only the nearest neighbours are listed, so longer bonds may be left out.", "The remaining notes are on the crystal's structure and ground state.", "In r²SCAN+rVV10, a gap as narrow as this crystal's is often half the real one, or less."]}, "run_times": {"this_property": ["Our DFT code, r²SCAN single point, 2 runs (7 atoms): 6 s (48 k-points) and 22 s (200 k-points) on 4 vCPUs (Intel Xeon).", "Our DFT code, r²SCAN single point with band energies, 3 runs (7 atoms): from 18 s (120 k-points, bands at 16 k-points) to 27 s (120 k-points, bands at 194 k-points) on 4 vCPUs, summing to 69 s.", "Our DFT code, HSE06 single point with band energies (7 atoms, 80 k-points, bands at 1 k-point): 2.5 min on 16 vCPUs (AMD EPYC).", "Our DFT code, r²SCAN DFPT permittivity and Born charges with their ground state (7 atoms, 48 k-points): 6.0 min on 4 vCPUs (Intel Xeon Platinum 8488C).", "Our DFT code, r²SCAN DFPT Γ-point phonons with their ground state (7 atoms, 48 k-points): 37 min on 4 vCPUs (Intel Xeon).", "pydefect, finite-size charge corrections, 30 runs: 2 to 3 s each on 4 vCPUs (AMD EPYC), summing to 67 s.", "Its runs, timed or not, include those on the perfect crystal, and any on an element, but not those behind its hull of competing phases."]}}